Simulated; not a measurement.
{"formula": "ScZr3Co2", "space_group": "Pmc2_1", "property": "a calculation that gave no result", "of": {"calculation": "magnetocrystalline anisotropy", "settings": {"functional": "r2SCAN", "self-consistent": false}}, "method": {"name": "magnetocrystalline anisotropy, for the crystal as relaxed in r²SCAN", "program": "dft"}, "notes": ["The remaining notes are on the crystal's structure and ground state.", "r²SCAN puts the magnetic metals Cr, Fe and Co too low in energy beside many of their compounds, so one that has been made can seem unstable, most of all where that element is among its competing phases.", "r²SCAN can give a metal moments that are too large, or that the real one lacks, and can choose the wrong order."], "structure": {"cell": {"a": 3.243, "b": 8.767, "c": 8.045}, "sites": [["Sc", "2a", 0, 0.075, 0], ["Zr", "2a", 0, 0.2811, 0.3509], ["Zr", "2b", 0.5, 0.2061, 0.6677], ["Zr", "2b", 0.5, 0.4427, 0.0217], ["Co", "2a", 0, 0.4275, 0.748], ["Co", "2b", 0.5, 0.065, 0.2754]], "relaxed_in": "r²SCAN", "starting_structure": "a calculated one from the Alexandria database"}, "ground_state": {"method": "r²SCAN", "program": "dft", "energy_above_hull_meV_per_atom": 106, "magnetic_order": "antiferromagnetic"}, "notes_on_the_results": {"notes": ["The anisotropy is not settled, since the spins' response to spin–orbit coupling comes out unstable. An unstable response may be the method's fault, or the calculated collinear order may be no minimum."]}, "run_times": {"this_calculation": ["r²SCAN single point with force-theorem magnetic anisotropy, stopped by an error, 3 runs (12 atoms, 216 k-points, spin-polarised): 1.9 to 4.7 min each on 16 vCPUs (AMD EPYC), summing to 9.3 min."]}}